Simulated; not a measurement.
{"series": "Ni in the voids of amorphous equal alloys of Ta", "what_changes": "the other metal", "about": "These values are gathered from the members' own records, and the series may have further members that aren't given here. A pair of members is compared in the methods that have both. The methods disagree on it if two put it in opposite orders, each by more than any stated margin, and it's otherwise too close to tell if one is within that margin. Signs are counted likewise. A percentage is null where the mean size is within the margin. Agreement between methods doesn't show that they're right.", "quantities": [{"quantity": "the mean solution energy of an extra atom that was put into a void, against its element, in eV", "methods_and_checks": ["Plane-wave PAW DFT, on paths that a learned potential proposed, in cells of 100 to 120 atoms that learned potentials quenched. The other methods are single points on them, and PBEsol's and RPBE's are scaled to their own volumes. This missed its check. In 16 scored cases in glasses of metals alone, the main method's mean barrier was on average 48% from the measured activation energy of diffusion (Hahn et al., 1987; Dörner and Mehrer, 1991; Sharma et al., 1994; Faupel et al., 2003; Rigoni et al., 2024), and too low in all, where our mark was 20%. So these single hops' barriers and rates shouldn't be taken for those of long-range diffusion. Changes between guests in one glass were off by a mean of 0.18 eV, or 65% of their measured size, and 8 of the 8 over 0.3 eV had the right sign. Ag's mean barrier in CuZr was 32% over a doubtful measurement that we had set aside beforehand. No solution energy was checked. Sites differ, so in nitrides and carbides a case's mean solution energy has a standard error of about 0.24 eV (34% of its typical size), and its mean barrier one of 0.23 eV (18%). In other hosts those are 0.16 eV (26%) and 0.18 eV (16%)."], "members": [{"member": "amorphous Co₅₀Ta₅₀"}, {"member": "amorphous Ni₅₀Ta₅₀", "note": "In 2 of 6 places it took a host atom's site. Its record has doubts on 1 of 6 places.", "PBEsol": -0.12, "RPBE": -0.09}, {"member": "amorphous Cu₅₀Ta₅₀"}, {"member": "amorphous Ru₅₀Ta₅₀"}]}, {"quantity": "the mean barrier of the lowest single hop that was found from where it came to rest, in eV", "methods_and_checks": ["Plane-wave PAW DFT, on paths that a learned potential proposed, in cells of 100 to 120 atoms that learned potentials quenched. The other methods are single points on them, and PBEsol's and RPBE's are scaled to their own volumes. This missed its check. In 16 scored cases in glasses of metals alone, the main method's mean barrier was on average 48% from the measured activation energy of diffusion (Hahn et al., 1987; Dörner and Mehrer, 1991; Sharma et al., 1994; Faupel et al., 2003; Rigoni et al., 2024), and too low in all, where our mark was 20%. So these single hops' barriers and rates shouldn't be taken for those of long-range diffusion. Changes between guests in one glass were off by a mean of 0.18 eV, or 65% of their measured size, and 8 of the 8 over 0.3 eV had the right sign. Ag's mean barrier in CuZr was 32% over a doubtful measurement that we had set aside beforehand. No solution energy was checked. Sites differ, so in nitrides and carbides a case's mean solution energy has a standard error of about 0.24 eV (34% of its typical size), and its mean barrier one of 0.23 eV (18%). In other hosts those are 0.16 eV (26%) and 0.18 eV (16%)."], "members": [{"member": "amorphous Co₅₀Ta₅₀"}, {"member": "amorphous Ni₅₀Ta₅₀", "note": "In 2 of 6 places it took a host atom's site. Its record has doubts on 1 of 6 places.", "r²SCAN": 1.37, "PBEsol": 1.36, "RPBE": 1.3}, {"member": "amorphous Cu₅₀Ta₅₀"}, {"member": "amorphous Ru₅₀Ta₅₀"}]}, {"quantity": "the mean energy at that hop's top, against the guest's element, in eV", "methods_and_checks": ["Plane-wave PAW DFT, on paths that a learned potential proposed, in cells of 100 to 120 atoms that learned potentials quenched. The other methods are single points on them, and PBEsol's and RPBE's are scaled to their own volumes. This missed its check. In 16 scored cases in glasses of metals alone, the main method's mean barrier was on average 48% from the measured activation energy of diffusion (Hahn et al., 1987; Dörner and Mehrer, 1991; Sharma et al., 1994; Faupel et al., 2003; Rigoni et al., 2024), and too low in all, where our mark was 20%. So these single hops' barriers and rates shouldn't be taken for those of long-range diffusion. Changes between guests in one glass were off by a mean of 0.18 eV, or 65% of their measured size, and 8 of the 8 over 0.3 eV had the right sign. Ag's mean barrier in CuZr was 32% over a doubtful measurement that we had set aside beforehand. No solution energy was checked. Sites differ, so in nitrides and carbides a case's mean solution energy has a standard error of about 0.24 eV (34% of its typical size), and its mean barrier one of 0.23 eV (18%). In other hosts those are 0.16 eV (26%) and 0.18 eV (16%)."], "members": [{"member": "amorphous Co₅₀Ta₅₀"}, {"member": "amorphous Ni₅₀Ta₅₀", "note": "In 2 of 6 places it took a host atom's site. Its record has doubts on 1 of 6 places.", "r²SCAN": 1.34, "PBEsol": 1.25, "RPBE": 1.21}, {"member": "amorphous Cu₅₀Ta₅₀"}, {"member": "amorphous Ru₅₀Ta₅₀"}]}]}